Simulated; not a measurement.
{"formula": "NdN", "space_group": "Fm-3m", "property": "relaxed structure and ground state", "method": {"name": "revPBE", "program": "our DFT code", "in_general": "The crystal is relaxed with density functional theory in our DFT code, a plane-wave PAW code, using revPBE, a GGA functional, with spin. DFT starts from a learned potential's guess (PET-MAD or PET-OMat) where that lies near the starting structure, and from the starting structure too where the guess goes far. A few collinear magnetic orders are tried wherever a moment survives, and the relaxation keeps the starting symmetry unless such an order lowers it. All this is at 0 K, for perfectly ordered crystals, without zero-point energy, spin–orbit coupling, a Hubbard U or long-range dispersion forces.", "caveats": ["Holding 4f in the core can leave false steps in formation energy against La and Lu, which keep it in the valence. We haven't measured them in revPBE. A frozen 4f shell overstates the lanthanides' contraction. In our r²SCAN tests against measured cells, insulators' volumes were typically 2% too large with Pr or Nd and 1 to 2% too small with Dy to Tm, against 0.5% too large with Y, La or Lu.", "Our PAW files hold the 4f electrons of Nd in the core, as those of a trivalent ion, so its 4f moments and levels are left out unless a method treats that shell by name."]}, "notes": ["Nd is calculated as trivalent, with its 4f electrons held in the core, so their moment and levels are left out. Its PAW file is pslibrary's, regenerated by Quantum ESPRESSO 7.5's atomic code with an added f projector that was set by agreement with VASP.", "Holding 4f in the core can leave false steps in formation energy against La and Lu, which keep it in the valence. We haven't measured them in revPBE. A frozen 4f shell overstates the lanthanides' contraction. In our r²SCAN tests against measured cells, insulators' volumes were typically 2% too large with Pr or Nd and 1 to 2% too small with Dy to Tm, against 0.5% too large with Y, La or Lu."], "structure": {"cell": {"a": 5.193}, "sites": [["Nd", "4a", 0, 0, 0], ["N", "4b", 0.5, 0.5, 0.5]], "relaxed_in": "revPBE", "starting_structure": "a measured one from the Crystallography Open Database", "before_relaxation": {"space_group": "Fm-3m", "cell": {"a": 5.132}, "sites": [["Nd", "4a", 0, 0, 0], ["N", "4b", 0.5, 0.5, 0.5]]}}, "values": {"volume_Å3_per_atom": 17.51, "density_g_per_cm3": 7.51, "formation_energy_eV_per_atom": -1.193, "band_gap_eV": 0.0, "magnetic_order_without_4f_moments": "none"}, "measured": ["Measured at an unlisted temperature: a = 5.132 Å (Monatshefte für Chemie 111, 945, 1980; COD 1537963). The relaxed volume is 3.6% larger."], "notes_on_the_results": {"notes": ["Relaxed NdN: space group Fm-3m, 2 atoms in the primitive cell, 17.51 Å³ per atom, 7.51 g/cm³", "Neighbours: Nd has 6 N at 2.60 Å and 12 Nd at 3.67 Å [NdN₆ octahedron]. N has 6 Nd at 2.60 Å.", "Formation energy: −1.193 eV per atom, from double hcp Nd (space group P6_3/mmc) and N₂ molecules.", "Magnetism: no moments. No lower state came from starting with parallel spins. Nd's 4f moment is left out, since its 4f electrons are held in the core.", "Band gap (revPBE): none, as the valence and conduction bands overlap, by at least 0.10 eV. The density of states at the Fermi level, averaged over about 0.1 eV, is 0.03 per eV per atom."]}, "run_times": {"this_calculation": ["Our DFT code, revPBE single point, 4 runs (2 atoms): from 1 s (7×7×7 k-mesh, spin-polarised) to 2 s (12×12×12 k-mesh, spin-polarised, light settings) on 4 vCPUs (AMD EPYC), summing to 5 s.", "Our DFT code, revPBE relaxation, 2 runs (2 atoms): 4 s (14×14×14 k-mesh, 6 steps) and 6 s (18×18×18 k-mesh, 4 steps) on 4 vCPUs (AMD EPYC).", "Our DFT code, revPBE single point with band energies, 3 runs (2 atoms, 11×11×11 k-mesh): from 1 s (bands at 5 k-points) to 2 s (bands at 624 k-points) on 4 vCPUs (AMD EPYC), summing to 5 s.", "Together these used 80 vCPU-seconds."]}}